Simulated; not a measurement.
{"formula": "Ba2NpZrO6", "space_group": "C2/m", "property": "band gap", "method": {"name": "HSE06, without phonons or spin–orbit coupling", "program": "dft", "known_error": "We have no test on such magnets, and in our tests on four magnetic dioxides of actinides HSE06 missed the measured gap by 0.3 eV on average."}, "notes": ["Whether the gap is direct is judged in the zone of the magnetic cell, which is twice as large as the crystal's primitive cell and folds its bands.", "Spin–orbit coupling, which is left out, splits a partly filled f shell, and may change this gap markedly.", "The remaining notes are on the crystal's structure and ground state.", "A partly filled 5f shell has several states in r²SCAN, and a calculation can end in one that is up to 0.1 eV per atom above the lowest, with another gap and another ranking of the magnetic orders.", "The ground state's moments on neptunium are the spins alone, without the orbital moments that spin–orbit coupling brings. The real moments on neptunium, and their order, may be quite different, or they may vanish.", "r²SCAN puts the filled 5f levels of neptunium too high and the empty ones too low, so the real gap may be much wider than r²SCAN's, as it was by 1.5 to 2 eV in our tests of three dioxides.", "r²SCAN can choose the wrong magnetic order, or give one to a crystal that really has none."], "structure": {"cell": {"a": 10.516, "b": 6.078, "c": 6.117, "beta": 125.42}, "sites": [["Ba", "4i", 0.2494, 0, 0.7455], ["Np", "2a", 0, 0, 0], ["Zr", "2d", 0, 0.5, 0.5], ["O", "4i", 0.2575, 0, 0.1976], ["O", "8j", 0.0319, 0.2565, 0.29]], "relaxed_in": "r²SCAN", "starting_structure": "a calculated one from the Open Quantum Materials Database"}, "values": {"band_gap_eV": 3.74, "gap_type": "direct", "least_direct_gap_eV": 3.74, "band_gap_with_spin_orbit_eV": null}, "ground_state": {"method": "r²SCAN", "program": "dft", "energy_above_hull_meV_per_atom": 11, "band_gap_eV": 1.76, "band_gap_with_spin_orbit_eV": 1.68, "magnetic_order": "antiferromagnetic"}, "notes_on_the_results": {"notes": ["HSE06 with spin–orbit coupling isn't set up here for magnets. The change that the coupling makes in r²SCAN would leave a gap of 3.65 eV, but what it does to this partly filled shell there needn't hold in HSE06.", "The remaining notes are on the crystal's structure and ground state.", "The crystal's relaxation began in space group P-1 with 10 atoms in the primitive cell, and ended within 0.03 Å of the higher symmetry of space group C2/m."]}, "run_times": {"this_property": ["HSE06 single point with band energies, with its SCF unconverged, 2 runs (20 atoms, 24 k-points, bands at 5 k-points, spin-polarised): 92 s to 3.4 min each on 16 vCPUs (Intel Xeon).", "PBEsol+U single point, 2 runs (20 atoms, 12 k-points, spin-polarised): 20 s to 3.2 min each on 4 vCPUs (Intel Xeon).", "PBEsol+U search for the lowest filling of the orbitals (20 atoms, 12 k-points, spin-polarised, light settings): 4.7 min on 4 vCPUs (Intel Xeon).", "HSE06 single point with band energies (20 atoms, 24 k-points, bands at 5 k-points, spin-polarised): 5.4 min on 16 vCPUs (AMD EPYC).", "Together these used 3.3 vCPU-hours."]}}